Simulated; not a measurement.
{"formula": "MgZn2O3", "space_group": "Imm2", "property": "point defect", "of": {"defect": "F on O's site", "site": ["O", "2b", 0, 0.5, 0.7443]}, "method": {"name": "r²SCAN supercell at one k-point, searched from several starting structures in PBEsol, corrected for its size, and set against HSE06's band edges", "program": "VASP 6.6.1, with our DFT code for the band edges and the permittivity, and pydefect 0.10.1 for the correction"}, "notes": ["Charges from +1 to −1 were calculated, in a supercell of 54 atoms whose images lie 9.6 Å apart. There, at one mean-value k-point, away from Γ, VASP relaxed twelve defect structures with PBEsol, and then, with r²SCAN, the best at each charge that the defect held. A relaxation stops, often at its first step in the second functional, once it is predicted to gain under 4 meV more in the first or 8 meV in the second, and that gain is counted. One that runs out of steps may have up to 50 meV left. The size correction (after Kumagai and Oba) uses a static permittivity of 7.5 to 7.8 by axis. Of two sites it is on the one that is lowest at a charge of +1, by 0.05 eV in PBEsol. Its other charges were started only there, and on another site its levels may differ.", "The remaining notes are on the crystal's structure and ground state.", "The gap of an oxide of Zn, Cd, In or tetravalent Sn in r²SCAN is often half the real one."], "caution": "Some of these results are doubtful; see the notes after them.", "values": {"host_band_gap_eV": 3.21, "stable_charges": [1, 0], "transition_levels": [{"charges": "+1/0", "above_valence_band_eV": 3.14, "below_conduction_band_eV": 0.06, "kind": "shallow donor"}], "formation_energy_with_fermi_level_at_valence_band_top_eV": {"+1": -1.9, "0": 1.24}, "formation_energy_with_fermi_level_in_mid_gap_eV": -0.3, "growth_for_these_energies": {"favours_the_defect": "most", "chemical_potentials_from_elements_at_0_K_eV": {"F": -4.42, "O": -3.27}, "in_equilibrium_with": ["the phases into which the crystal would decompose, in its place", "elemental Zn", "solid MgO from the Materials Project", "solid ZnO from the Materials Project", "solid MgF₂ from the Materials Project"]}}, "structure": {"cell": {"a": 3.231, "b": 9.662, "c": 4.536}, "sites": [["Mg", "2a", 0, 0, 0], ["Zn", "4d", 0, 0.3333, 0.9961], ["O", "2b", 0, 0.5, 0.7443], ["O", "4d", 0, 0.1656, 0.7481]], "relaxed_in": "r²SCAN", "starting_structure": "a calculated one from the Alexandria database"}, "ground_state": {"method": "r²SCAN", "program": "our DFT code", "energy_above_hull_meV_per_atom": 47, "magnetic_order": "none"}, "notes_on_the_results": {"notes": ["Aligned by the mean electrostatic potential, HSE06's valence-band top lies 0.91 eV below r²SCAN's, and its conduction-band bottom 0.31 eV above r²SCAN's, whose gap is 1.98 eV with the supercell's settings. Unless it is said below, a deep level stays put while those edges move, so its depth changes by that edge's shift.", "The level (+1/0) is shallow: no deeper state of its electron was found by a search that began in PBEsol, and a hydrogen-like model with a calculated band mass of 0.27 free-electron masses binds it by roughly 0.064 eV.", "At a charge of +1, it has 2 Mg at 1.99 Å and 2 Zn at 2.30 Å, where O had 2 Mg at 1.96 Å and 2 Zn at 1.97 Å.", "These energies put the crystal 47 meV per atom above its competing phases of other formulas, so it is taken as level with them, which narrows the chemical potentials' range or fixes them.", "At a charge of −1 the extra electrons spread widely from each of the search's usual starting structures that settled in PBEsol, whose conduction band lies too low. So four distorted starting structures were relaxed again at a k-point where that band lies 1.01 eV higher. The lowest structure that kept those electrons localised was relaxed in r²SCAN at the usual k-point, and kept them there too.", "With the Fermi level at the valence-band top, the formation energy is 6.03 eV at a charge of −1. By these runs that charge is never stable, and in a larger cell the defect may not keep it.", "F₂ and O₂ are taken as no richer than at 1000 K and 1 bar, and all else is at 0 K. With the Fermi level less than 1.90 eV above the valence-band top its energy is below zero, so it would form until it had pushed the Fermi level back.", "Only the nearest neighbours are listed, so longer bonds may be left out. HSE06 often makes so wide a gap too narrow, by a few tenths of an eV or, in the widest, by over 2 eV, so levels may lie further from one edge or both than is given, and one just inside the true gap may be missed. The edges' error also passes into the formation energies of charged states, and of those with a shallow or localised carrier."], "on_the_method": {"known_error": "Twenty donors' levels were 0.15 eV from measured ones on average, but the seven deeper than 0.1 eV were 0.4 off and the worst 1.4; formation energies were 0.5 eV off for Schottky and Frenkel pairs, nearly all in halides, and a like calculation of neutral oxygen vacancies was 0.8 eV off."}}, "run_times": {"this_property": ["Our DFT code, r²SCAN single point (6 atoms, 128 k-points): 6 s on 4 vCPUs (AMD EPYC).", "Our DFT code, HSE06 single point with band energies (6 atoms, 135 k-points, bands at 1 k-point): 20 s on 16 vCPUs (AMD EPYC).", "Our DFT code, r²SCAN single point with band energies (6 atoms, 243 k-points, bands at 4 k-points): 9 s on 4 vCPUs (AMD EPYC).", "Our DFT code, r²SCAN DFPT Γ-point phonons, permittivity and Born charges with their ground state (6 atoms, 192 k-points, further k-points of its own for the field's response): 48 s on 4 vCPUs (Intel Xeon 6975P-C).", "pydefect, finite-size charge corrections, 12 runs: 2 to 3 s each on 4 vCPUs (AMD EPYC), summing to 31 s.", "Its runs, timed or not, include those on the perfect crystal, and any on an element, but not those behind its hull of competing phases."]}}